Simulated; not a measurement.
{"formula": "Sr2Rh4AgSn3", "space_group": "P-4m2", "property": "electric field gradients and quadrupole couplings", "method": {"name": "r²SCAN", "program": "dft", "known_error": "In our tests on 74 crystals, 83 quadrupole couplings of various elements lay typically 10% from the measured ones, and within 25% four times in five, though small ones can be far off."}, "notes": ["The gradients are for atoms at rest. Vzz is the tensor's principal value of largest size. A coupling is the size of eQVzz/h, for the isotope's tabulated quadrupole moment Q (Stone, IAEA, INDC(NDS)-0833, 2021). A site's number counts its element's sites in the structure's order.", "Spin–orbit coupling is left out, which can move the gradients at and beside Sn. In our tests it moved some heavy elements' by next to nothing, and Bi's in Bi₂Se₃ by over half."], "structure": {"cell": {"a": 4.473, "c": 10.884}, "sites": [["Sr", "2g", 0, 0.5, 0.252], ["Rh", "1a", 0, 0, 0], ["Rh", "1b", 0.5, 0.5, 0], ["Rh", "2g", 0, 0.5, 0.6359], ["Ag", "1c", 0.5, 0.5, 0.5], ["Sn", "1d", 0, 0, 0.5], ["Sn", "2g", 0, 0.5, 0.8748]], "relaxed_in": "r²SCAN", "starting_structure": "a calculated one from the Alexandria database"}, "values": {"sites": {"Sr": {"Vzz_1e21_V_per_m2": 1.48, "asymmetry": 0.23, "Vzz_axis": "along c", "isotope": "87Sr", "quadrupole_coupling_size_MHz": 10.9, "highest_NQR_line_MHz": 1.81}, "Rh1": {"Vzz_1e21_V_per_m2": 2.8, "asymmetry": 0.0}, "Rh2": {"Vzz_1e21_V_per_m2": 2.72, "asymmetry": 0.0}, "Rh3": {"Vzz_1e21_V_per_m2": 4.86, "asymmetry": 0.16}, "Ag": {"Vzz_1e21_V_per_m2": 1.25, "asymmetry": 0.0}, "Sn1": {"Vzz_1e21_V_per_m2": -5.1, "asymmetry": 0.0}, "Sn2": {"Vzz_1e21_V_per_m2": -9.12, "asymmetry": 0.06}}}, "ground_state": {"method": "r²SCAN", "program": "dft", "energy_above_hull_meV_per_atom": 30, "magnetic_order": "none"}, "notes_on_the_results": {"notes": ["At Rh1, Rh2, Rh3, Ag, Sn1 and Sn2, a coarser mesh of k-points may change the gradient by up to a quarter, or by 0.04 × 10²¹ V/m² where it is small."]}, "run_times": {"this_property": ["r²SCAN single point with electric field gradients (10 atoms, 1,960 k-points): 35 s on 16 vCPUs (AMD EPYC).", "r²SCAN single point with electric field gradients (10 atoms, 784 k-points): 59 s on 4 vCPUs (AMD EPYC).", "Together these used 13 vCPU-minutes."]}}